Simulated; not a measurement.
{"formula": "C8H14N6S2Zn", "space_group": "P-1", "property": "electric field gradients and quadrupole couplings", "method": {"name": "r²SCAN+rVV10", "program": "dft", "known_error": "In our tests on 74 crystals, 83 quadrupole couplings of various elements lay typically 10% from the measured ones, and within 25% four times in five, though small ones can be far off."}, "notes": ["The gradients are for atoms at rest. Vzz is the tensor's principal value of largest size. A coupling is the size of eQVzz/h, for the isotope's tabulated quadrupole moment Q (Stone, IAEA, INDC(NDS)-0833, 2021). A site's number counts its element's sites in the structure's order.", "Our tests had no ²H, and no ¹⁴N in a molecule. Where water or a CH₃, NH₃ or NH₄ group turns, a measured coupling is an average, and can be far smaller."], "caution": "Some of these results are doubtful; see the notes after them.", "structure": {"cell": {"a": 7.24, "b": 9.646, "c": 9.896, "alpha": 98.47, "beta": 106.35, "gamma": 105.65}, "sites": [["Zn", "2i", 0.0555, 0.3654, 0.0632], ["C", "2i", 0.0639, 0.8847, 0.1793], ["C", "2i", 0.1267, 0.1099, 0.9207], ["C", "2i", 0.1688, 0.9838, 0.3278], ["C", "2i", 0.2238, -0.0025, 0.8873], ["C", "2i", 0.2681, 0.7247, 0.6312], ["C", "2i", 0.3105, 0.2472, 0.6481], ["C", "2i", 0.3805, 0.6829, 0.1403], ["C", "2i", 0.4024, 0.3124, 0.2712], ["N", "2i", 0.1384, 0.7881, 0.1283], ["N", "2i", 0.2005, 0.2094, 0.0432], ["N", "2i", 0.3202, 0.7819, 0.2071], ["N", "2i", 0.3713, 0.2188, 0.1477], ["N", "2i", 0.424, 0.6611, 0.6196], ["N", "2i", 0.4377, 0.3287, 0.7944], ["H", "2i", 0.1113, 0.8932, 0.8176], ["H", "2i", 0.0983, 0.067, 0.3492], ["H", "2i", 0.1364, 0.6731, 0.5324], ["H", "2i", 0.1836, 0.2893, 0.6155], ["H", "2i", 0.1684, 0.9172, 0.4084], ["H", "2i", 0.2236, 0.7041, 0.7248], ["H", "2i", 0.2515, 0.1284, 0.6408], ["H", "2i", 0.3083, 0.9772, 0.9882], ["H", "2i", 0.3343, 0.0374, 0.8339], ["H", "2i", 0.3286, 0.039, 0.343], ["H", "2i", 0.3213, 0.8448, 0.6431], ["H", "2i", 0.3963, 0.2622, 0.5736], ["H", "2i", 0.3966, 0.5877, 0.5256], ["H", "2i", 0.3971, 0.4072, 0.8475], ["S", "2i", 0.2398, 0.5567, 0.9684], ["S", "2i", 0.2315, 0.3992, 0.3083]], "relaxed_in": "r²SCAN+rVV10", "starting_structure": "a measured one from the Crystallography Open Database"}, "values": {"sites": {"Zn": {"Vzz_1e21_V_per_m2": 7.46, "asymmetry": 0.32, "isotope": "67Zn", "quadrupole_coupling_size_MHz": 22.0, "highest_NQR_line_MHz": 6.47}, "C1": {"Vzz_1e21_V_per_m2": 2.24, "asymmetry": 0.46}, "C2": {"Vzz_1e21_V_per_m2": 1.9, "asymmetry": 0.46}, "C3": {"Vzz_1e21_V_per_m2": 0.85, "asymmetry": 0.58}, "C4": {"Vzz_1e21_V_per_m2": 0.96, "asymmetry": 0.78}, "C5": {"Vzz_1e21_V_per_m2": 3.04, "asymmetry": 0.14}, "C6": {"Vzz_1e21_V_per_m2": 3.08, "asymmetry": 0.11}, "C7": {"Vzz_1e21_V_per_m2": -1.8, "asymmetry": 0.94}, "C8": {"Vzz_1e21_V_per_m2": 2.02, "asymmetry": 0.63}, "N1": {"Vzz_1e21_V_per_m2": -7.26, "asymmetry": 0.57, "Vzz_axis": "at 46° to its shortest bond (to C)", "isotope": "14N", "quadrupole_coupling_size_MHz": 3.59, "highest_NQR_line_MHz": 3.2}, "N2": {"Vzz_1e21_V_per_m2": -7.85, "asymmetry": 0.34, "Vzz_axis": "at 48° to its shortest bond (to C)", "isotope": "14N", "quadrupole_coupling_size_MHz": 3.88, "highest_NQR_line_MHz": 3.24}, "N3": {"Vzz_1e21_V_per_m2": 7.47, "asymmetry": 0.77, "Vzz_axis": "at 43° to its shortest bond (to C)", "isotope": "14N", "quadrupole_coupling_size_MHz": 3.69, "highest_NQR_line_MHz": 3.48}, "N4": {"Vzz_1e21_V_per_m2": 7.55, "asymmetry": 0.69, "Vzz_axis": "at 44° to its shortest bond (to C)", "isotope": "14N", "quadrupole_coupling_size_MHz": 3.73, "highest_NQR_line_MHz": 3.45}, "N5": {"Vzz_1e21_V_per_m2": -8.01, "asymmetry": 0.33, "Vzz_axis": "at 89° to the line to its nearest atom, an H", "isotope": "14N", "quadrupole_coupling_size_MHz": 3.96, "highest_NQR_line_MHz": 3.3}, "N6": {"Vzz_1e21_V_per_m2": -8.22, "asymmetry": 0.29, "Vzz_axis": "at 88° to the line to its nearest atom, an H", "isotope": "14N", "quadrupole_coupling_size_MHz": 4.06, "highest_NQR_line_MHz": 3.34}, "H1": {"Vzz_1e21_V_per_m2": 2.77, "asymmetry": 0.03, "isotope": "2H", "quadrupole_coupling_size_MHz": 0.191, "highest_NQR_line_MHz": 0.145}, "H2": {"Vzz_1e21_V_per_m2": 2.84, "asymmetry": 0.04, "isotope": "2H", "quadrupole_coupling_size_MHz": 0.196, "highest_NQR_line_MHz": 0.149}, "H3": {"Vzz_1e21_V_per_m2": 2.81, "asymmetry": 0.08, "isotope": "2H", "quadrupole_coupling_size_MHz": 0.194, "highest_NQR_line_MHz": 0.149}, "H4": {"Vzz_1e21_V_per_m2": 2.82, "asymmetry": 0.08, "isotope": "2H", "quadrupole_coupling_size_MHz": 0.195, "highest_NQR_line_MHz": 0.15}, "H5": {"Vzz_1e21_V_per_m2": 2.8, "asymmetry": 0.04, "isotope": "2H", "quadrupole_coupling_size_MHz": 0.193, "highest_NQR_line_MHz": 0.147}, "H6": {"Vzz_1e21_V_per_m2": 2.72, "asymmetry": 0.07, "isotope": "2H", "quadrupole_coupling_size_MHz": 0.188, "highest_NQR_line_MHz": 0.144}, "H7": {"Vzz_1e21_V_per_m2": 2.75, "asymmetry": 0.07, "isotope": "2H", "quadrupole_coupling_size_MHz": 0.19, "highest_NQR_line_MHz": 0.146}, "H8": {"Vzz_1e21_V_per_m2": 2.79, "asymmetry": 0.03, "isotope": "2H", "quadrupole_coupling_size_MHz": 0.193, "highest_NQR_line_MHz": 0.146}, "H9": {"Vzz_1e21_V_per_m2": 2.74, "asymmetry": 0.02, "isotope": "2H", "quadrupole_coupling_size_MHz": 0.189, "highest_NQR_line_MHz": 0.143}, "H10": {"Vzz_1e21_V_per_m2": 2.81, "asymmetry": 0.03, "isotope": "2H", "quadrupole_coupling_size_MHz": 0.194, "highest_NQR_line_MHz": 0.147}, "H11": {"Vzz_1e21_V_per_m2": 2.72, "asymmetry": 0.07, "isotope": "2H", "quadrupole_coupling_size_MHz": 0.188, "highest_NQR_line_MHz": 0.145}, "H12": {"Vzz_1e21_V_per_m2": 2.73, "asymmetry": 0.07, "isotope": "2H", "quadrupole_coupling_size_MHz": 0.189, "highest_NQR_line_MHz": 0.145}, "H13": {"Vzz_1e21_V_per_m2": 3.27, "asymmetry": 0.21, "isotope": "2H", "quadrupole_coupling_size_MHz": 0.226, "highest_NQR_line_MHz": 0.181}, "H14": {"Vzz_1e21_V_per_m2": 3.41, "asymmetry": 0.21, "isotope": "2H", "quadrupole_coupling_size_MHz": 0.235, "highest_NQR_line_MHz": 0.189}, "S1": {"Vzz_1e21_V_per_m2": 18.4, "asymmetry": 0.27, "isotope": "33S", "quadrupole_coupling_size_MHz": 30.9, "highest_NQR_line_MHz": 15.7}, "S2": {"Vzz_1e21_V_per_m2": 19.6, "asymmetry": 0.35, "isotope": "33S", "quadrupole_coupling_size_MHz": 32.8, "highest_NQR_line_MHz": 16.7}}}, "ground_state": {"method": "r²SCAN+rVV10", "program": "dft", "energy_above_hull_meV_per_atom": 213, "magnetic_order": "none"}, "notes_on_the_results": {"notes": ["By Löwdin's projections, N2's p orbital along the axis of Vzz holds 1.55 electrons, and the two across it 1.16 each on average; N5's p orbital along the axis of Vzz holds 1.61 electrons, and the two across it 1.23 each on average; N6's p orbital along the axis of Vzz holds 1.60 electrons, and the two across it 1.22 each on average. These counts move charge from anions to cations, so they compare only between sites with like neighbours, and to about 0.03 electron. In our tests such counts followed large changes of a gradient, but not always those of about 10%.", "Where the asymmetry is near 1, Vzz's sign and axis say little.", "The remaining notes are on the crystal's structure and ground state.", "Its volume ends 5% smaller than in the measured structure from which it began. The calculation leaves out thermal and zero-point expansion.", "In our tests on crystals of molecules, so narrow a gap in r²SCAN+rVV10 was typically 25 to 40% narrower than HSE06's, which may itself be too narrow."]}, "run_times": {"this_property": ["r²SCAN+rVV10 single point with electric field gradients (62 atoms, 72 k-points): 24 s on 16 vCPUs (AMD EPYC).", "r²SCAN+rVV10 single point (62 atoms, 72 k-points): 74 s on 16 vCPUs (Intel Xeon).", "Together these used 26 vCPU-minutes."]}}